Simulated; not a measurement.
{"molecule": "ReI5", "what": "The cross section and rate for the ionisation of rhenium pentaiodide by electrons, with its polarisability, in the gas", "formula": "I5Re", "about": "Each species is calculated as one molecule in vacuum, in its lowest form found. Molecules are chosen to fill series, and some have never been made.", "series": ["The ions of MI5, in the gas", "The ions of ReX5, in the gas", "The ions of ReIₙ, in the gas"], "method": {"structure": "The lowest form found of the neutral, a triplet, from starts that the learned potential OrbMol-v2 proposed. It was relaxed in ωB97X-D3(BJ), in PySCF.", "cross_section": "The binary-encounter-Bethe (BEB) model of Kim and Rudd (Phys. Rev. A 50, 3954), a formula with no fitted constant, on the binding and kinetic energies of Hartree–Fock orbitals from PySCF 2.15.1. Those are in def2-TZVP. The level with the largest share (56%) of the orbital that ωB97X-D3(BJ)'s ion lacks is moved to ωB97M-V's vertical ionisation energy, as is any that lies above that, and the others keep Hartree–Fock's energies, which are often too deep. The rates depend strongly on those levels, so they're rougher than the peak. It's the total over all the ions that a collision gives, but leaves out excitation followed by autoionisation. Orbitals of like energies are listed together. Atoms beyond Ne have that basis uncontracted, and SBKJC core potentials, after Huo and Kim (Chem. Phys. Lett. 319, 576). Ionisation from those cores is left out.", "on_G₀W₀'s_levels": "The same sum, on ωB97X-D3(BJ)'s orbitals in that basis, with their binding energies from PySCF's G₀W₀ (density-fitted, by analytic continuation), and with no level moved. Each estimates a band of the photoelectron spectrum, without spin–orbit coupling, though beyond about 20 eV a real band often breaks up into satellites. Levels that DFT puts deeper than 40 eV only keep DFT's energies, and are marked so. A level's make-up is Löwdin's, in the free atoms' orbitals. Each spin has levels of its own, which only roughly stand for the ion's multiplets.", "dipole_and_polarisability": "ωB97M-V without its VV10 term, in PySCF, with all electrons in x2c-TZVPPall and diffuse functions. The polarisability is the electronic part alone, from the dipole in small static fields."}, "checks_against_measurements": ["On 1 measured peak cross section of a transition metal's compound, BEB on Hartree–Fock's levels is off by 0.30 Å² (2.0%), but that is too few to judge. BEB on G₀W₀'s levels is off by 9.7%.", "The rates, and the cross sections away from the peak, aren't checked.", "On 23 measured first photoelectron bands of transition metals' compounds (mostly closed shells), G₀W₀ is off by a mean of 0.25 eV (2.6%) and at most 0.7 eV, which passes the limit of 5% that was set beforehand. Their deeper levels aren't checked.", "On 16 measured polarisabilities (of hydrides, halides, three metallocenes and OsO4), ωB97M-V is off by a mean of 0.31 Å³ (3.6%), which passes the limit of 6% that was set beforehand, as do its trends. It had no case like this one, so this counts as unchecked."], "doubts": ["Some of these results are doubtful; see the notes after them."], "vertical_ionisation_energy_eV": {"ωB97M-V": 8.4, "PBE0-D3(BJ)": 8.04, "r²SCAN-D4": 7.82, "B2GP-PLYP-D3(BJ)": 8.23, "CCSD(T)": 8.11}, "Hartree–Fock_orbitals_[binding_eV,kinetic_eV,electrons]": [[9.2, 15.3, 2], [9.3, 16.0, 2, "moved to the ionisation energy"], [9.7, 16.2, 2], [9.8, 14.2, 2], [10.0, 14.6, 2], [10.4, 13.8, 1], [10.7, 23.3, 2], [10.8, 13.9, 1], [11.9, 12.9, 2], [12.2, 13.4, 4], [12.7, 13.1, 2], [13.1, 23.0, 1], [13.4, 20.2, 2], [14.3, 29.4, 3], [14.4, 16.7, 1], [14.5, 14.9, 1], [16.2, 40.7, 2], [24.0, 11.2, 3], [24.2, 12.5, 1], [25.1, 11.9, 4], [25.9, 9.8, 2], [59.2, 54.1, 3], [63.9, 53.1, 3], [102.7, 40.1, 1], [106.0, 39.3, 1]], "BEB_cross_section_Å²": {"10 eV": 0.781, "12 eV": 3.5, "15 eV": 8.92, "20 eV": 16.7, "30 eV": 25.0, "50 eV": 29.7, "70 eV": 29.3, "100 eV": 26.9, "200 eV": 19.7, "500 eV": 10.9, "1000 eV": 6.46}, "its_peak": {"eV": 56, "Å²": 29.9}, "BEB_rate_coefficient_for_Maxwellian_electrons_m³_per_s": {"kT = 2 eV": {"value": 1.7e-15, "with_the_methods'_highest_and_lowest_ionisation_energies": [1.7e-15, 2e-15]}, "kT = 3 eV": {"value": 1.2e-14, "with_the_methods'_highest_and_lowest_ionisation_energies": [1.2e-14, 1.3e-14]}, "kT = 5 eV": {"value": 6.3e-14, "with_the_methods'_highest_and_lowest_ionisation_energies": [6.3e-14, 6.6e-14]}, "kT = 10 eV": {"value": 2.7e-13, "with_the_methods'_highest_and_lowest_ionisation_energies": [2.7e-13, 2.8e-13]}}, "on_G₀W₀'s_levels": {"G₀W₀_levels_[binding_eV,kinetic_eV,electrons,make-up]": [[8.6, 15.9, 2, "98% I 5p"], [8.6, 19.6, 2, "92% I 5p"], [9.0, 15.2, 3, "98% I 5p"], [9.0, 28.1, 2, "72% I 5p, 27% Re 5d"], [9.2, 16.3, 1, "98% I 5p"], [9.4, 14.7, 2, "99% I 5p"], [9.9, 14.1, 2, "100% I 5p"], [11.1, 13.4, 6, "96% I 5p"], [11.7, 15.6, 2, "74% I 5p, 25% Re 5d"], [12.0, 24.7, 3, "57% I 5p, 39% Re 5d"], [12.4, 29.4, 3, "58% Re 5d, 39% I 5p"], [12.5, 26.9, 2, "50% I 5p, 45% Re 5d"], [13.2, 15.0, 2, "70% I 5p"], [20.5, 11.4, 3, "95% I 5s"], [20.7, 12.3, 1, "88% I 5s"], [21.4, 11.9, 4, "94% I 5s"], [22.0, 9.9, 2, "78% I 5s"], [54.4, 53.9, 3, "99% Re 5p", "DFT's"], [55.8, 53.6, 3, "99% Re 5p", "DFT's"], [93.4, 40.4, 2, "98% Re 5s", "DFT's"]], "BEB_cross_section_Å²": {"10 eV": 1.56, "12 eV": 5.27, "15 eV": 12.2, "20 eV": 20.8, "30 eV": 30.3, "50 eV": 34.9, "70 eV": 34.0, "100 eV": 31.0, "200 eV": 22.4, "500 eV": 12.3, "1000 eV": 7.25}, "its_peak": {"eV": 52, "Å²": 34.9}, "BEB_rate_coefficient_for_Maxwellian_electrons_m³_per_s": {"kT = 2 eV": 2.5e-15, "kT = 3 eV": 1.6e-14, "kT = 5 eV": 8.2e-14, "kT = 10 eV": 3.3e-13}, "agreement": "Its first level, at 8.60 eV, is 1% below ωB97M-V's vertical ionisation energy without its spin–orbit shift. Its peak is 17% above that on Hartree–Fock's levels, and its rate at kT = 3 eV is 38% above theirs."}, "in_ωB97M-V": {"dipole_moment_D": 0.01, "mean_polarisability_Å³": 34.9}, "atoms_in_ωB97X-D3(BJ)_Å": "Re 0.000 0.000 0.000; I -0.140 -1.370 -2.207; I -2.045 -1.202 0.875; I 2.305 -0.940 0.439; I -0.264 2.144 -1.313; I 0.140 1.370 2.207", "notes_on_the_results": {"doubts": ["The spin–orbit shift, which is only rough for a transition metal's ions, is 0.32 eV for the vertical ionisation energy.", "In ωB97M-V, ReI5⁺ at the neutral's structure is a mixture of spins (⟨S²⟩ is 1.54, against 0.75 for a pure doublet), and no energy is corrected for that."]}, "run_times": ["ωB97X-D3(BJ) relaxations of a neutral species, with its vibrations, and its single points in four functionals and with spin–orbit coupling, and its ions at that structure, its Hartree–Fock orbitals and its dipole in small fields, in PySCF (6 atoms): 3,486 s on 16 vCPUs (AMD EPYC).", "ωB97X-D3(BJ) single points of a neutral and its cation, with the neutral's Hartree–Fock orbitals and G0W0 levels, in PySCF (6 atoms): 666 s on 16 vCPUs (AMD EPYC)."]}